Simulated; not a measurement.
{"formula": "CaZrPt2", "space_group": "P4/mmm", "property": "orbital make-up of the electronic states", "method": {"name": "r²SCAN, with Löwdin's projections of the states", "program": "our DFT code", "known_error": "In our tests on 61 crystals, our DFT code and VASP agreed within 0.05 eV on a centre and 1 point on a share nine times in ten, but another choice of orbitals often changes a share by 10 to 60% of itself, and typically moves a centre by 0.1 eV, or by 0.3 for an early metal's d and 0.7 for a metal's p."}, "notes": ["Our DFT code projects the states on free atoms' orbitals, made orthogonal by Löwdin's method, and our own script averages over energy, so counts and shares are approximate.", "A shell's centre is the mean energy of the middle 80% of its filled states, over all its element's atoms, and its marks are the means around their 10% and 90% points. Its count includes its share of the bonds, so a formally empty shell has one too.", "Energies are from the Fermi level, and states are counted down to −12 eV, or −17 for Zr 4d. A shell may have gaps between its marks, so its centre is a mean and needn't be a level. Weight in a distant band can pull a mark far out, and the centre too.", "Densities of states are of both spins, and are converged to about 5%, except beside narrow peaks and in dips. Those at the Fermi level are averaged over about 0.1 eV, so beside a steep edge they take in its tail.", "The rest of the states lies in shells that aren't named, such as most elements' outer s, or in no orbital, as between the atoms. Most metals' empty p shells aren't projected on, so their neighbours' counts and shares take in part of that weight.", "The empty d shell of Ca is projected on for the shares, and not for the counts.", "The d shell of Ca is wide enough to take in part of the neighbours' states, so its weight at the Fermi level can be too high.", "These states are calculated without spin–orbit coupling, which would split Pt 5d."], "values": {"filled_shells": {"Zr 4d": {"electrons_per_atom": 3.0, "centre_eV": -3.42, "lower_mark_eV": -5.4, "upper_mark_eV": -0.4}, "Pt 5d": {"electrons_per_atom": 9.1, "centre_eV": -3.55, "lower_mark_eV": -4.9, "upper_mark_eV": -2.1}}, "states_at_the_fermi_level_per_eV_per_atom": 0.57, "mean_states_per_eV_per_atom_in_ranges_from_the_fermi_level": {"−1.5 to 0 eV": 0.41, "−0.3 to 0 eV": 0.58, "0 to 0.3 eV": 0.5, "0 to 1.5 eV": 0.72}, "shares_at_the_fermi_level_percent": {"Zr 4d": 36, "Pt 5d": 19, "Ca 3d": 17, "the rest": 27}, "states_at_the_fermi_level_per_eV_per_atom_of_its_element": {"Ca 3d": 0.38, "Zr 4d": 0.83, "Pt 5d": 0.22}}, "structure": {"cell": {"a": 3.373, "c": 7.149}, "sites": [["Ca", "1a", 0, 0, 0], ["Zr", "1b", 0, 0, 0.5], ["Pt", "2h", 0.5, 0.5, 0.2931]], "relaxed_in": "r²SCAN", "starting_structure": "a calculated one from the Alexandria database"}, "ground_state": {"method": "r²SCAN", "program": "our DFT code", "energy_above_hull_meV_per_atom": 31, "magnetic_order": "none"}, "notes_on_the_results": {"notes": ["Within 1.5 eV of the Fermi level the density of states, per eV and atom and averaged over about 0.1 eV, is highest (0.99) at +1.20 eV. Within 1.5 eV of the Fermi level it is lowest (0.19) at −1.15 eV."]}, "run_times": {"this_property": ["Our DFT code, r²SCAN single point with density of states, 2 runs (4 atoms, 605 k-points, 3,249-point k-mesh for the density of states): 19 s each on 4 vCPUs (AMD EPYC).", "Of these, the runs added for the analysis of the shells (methods run: r²SCAN) used 76 vCPU-seconds.", "Of these, the runs added for the analysis of the Fermi level (methods run: r²SCAN) used 76 vCPU-seconds.", "A calculation may also rest on runs that weren't added for it."]}}